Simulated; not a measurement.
{"formula": "Mg2NiIrAs2", "space_group": "Ibam", "property": "Mössbauer parameters", "of": {"nucleus": "193Ir"}, "method": {"name": "r²SCAN", "program": "dft", "known_error": "These runs use the DFT code's usual PAW data, as the ground state did."}, "notes": ["The hyperfine field rests on the calculated magnetic order, leaves out its orbital and dipolar parts, which can be as large, and isn't given as a value. It has hardly been tested at this nucleus, and may be several times off.", "Spin–orbit coupling is left out, which can move the gradients at and beside Ir. In our tests it moved some heavy elements' by next to nothing, and Bi's in Bi₂Se₃ by over half.", "The gradients are those of the magnetic state, whose order, uneven filling of the orbitals or slight distortion can give a site a gradient or an asymmetry that the structure's symmetry forbids."], "caution": "The crystal's structure or ground state is in some doubt; see the notes after the results.", "structure": {"cell": {"a": 5.627, "b": 12.131, "c": 5.724}, "sites": [["Mg", "8j", 0.2414, 0.3434, 0], ["Ni", "4a", 0, 0, 0.25], ["Ir", "4b", 0.5, 0, 0.25], ["As", "8j", 0.2277, 0.1226, 0]], "relaxed_in": "r²SCAN", "starting_structure": "a calculated one from the Alexandria database"}, "values": {"sites": {"Ir": {"isomer_shift_mm_per_s": -1.11, "quadrupole_splitting_mm_per_s": -0.88, "Vzz_1e21_V_per_m2": -5.68, "asymmetry": 0.21, "Vzz_axis": "along b", "contact_hyperfine_field_T": null}}}, "ground_state": {"method": "r²SCAN", "program": "dft", "energy_above_hull_meV_per_atom": 91, "magnetic_order": "antiferromagnetic"}, "notes_on_the_results": {"notes": ["The parameters are for atoms at rest. Velocities are for the γ ray of 73 keV. The splitting has the sign of eQVzz, for the ground level's tabulated quadrupole moment Q of +751 mb (Stone, IAEA, INDC(NDS)-0833, 2021).", "At Ir the calculation gives a contact hyperfine field of size 14.4 T.", "By Löwdin's projections in the DFT code, Ir's d orbitals hold 8.33 electrons, and dxy + dx²−y² − (dxz + dyz)/2 − dz² is −0.16, with z along the axis of Vzz. These counts move charge from anions to cations, so they compare only between sites with like neighbours, and to about 0.03 electron. A positive imbalance makes Vzz more positive, but uneven p orbitals, which aren't counted, often outweigh it.", "The isomer shift is against Ir metal, from the density at the nucleus by a straight line that is fitted to the measured shifts of 7 sites. So few sites make the known error itself unsure, and five of them are complex ions, which we calculated in salts of our own choice.", "The remaining notes are on the crystal's structure and ground state.", "DFT often gives a metal weak moments that the real one lacks, so this one's may not be real."]}, "run_times": {"this_property": ["r²SCAN single point with electric field gradients (24 atoms, 486 k-points, spin-polarised): 4.4 min on 16 vCPUs (Intel Xeon).", "r²SCAN single point with electric field gradients on a coarser k-mesh as a check (24 atoms, 216 k-points, spin-polarised): 45 s on 16 vCPUs (Intel Xeon).", "r²SCAN single point (24 atoms, 216 k-points, spin-polarised): 90 s on 16 vCPUs (AMD EPYC).", "Together these used 1.8 vCPU-hours."]}}